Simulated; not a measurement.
{"formula": "SmPt2Si2", "space_group": "P4/nmm", "property": "plasma frequency and Fermi velocity", "method": {"name": "r²SCAN", "program": "Our DFT code and BoltzTraP2 26.3.1", "known_error": "In our tests on 28 metals, its plasma frequencies missed the measured ones by 13% in the median and were mostly too high, most of all in the magnets Fe and FeSn, at 1.7 and 2.6 times the measured."}, "notes": ["BoltzTraP2 interpolated the bands from 300 irreducible k-points. The sums over the Fermi surface are at 300 K, without spin–orbit coupling. The plasma frequency is Drude's, unscreened. All electrons are taken to have one mean free path λ, which isn't calculated. Correlations that make electrons heavier are left out.", "The remaining notes are on the crystal's structure and ground state.", "Sm is calculated as trivalent, with its 4f electrons held in the core, so their moment and levels are left out. Its PAW file is pslibrary's, regenerated with an added f projector that was set by agreement with VASP.", "The ground state's values with spin–orbit coupling are our DFT code's without it, plus the changes that VASP finds in r²SCAN, since our DFT code can't add it with our PAW files that hold 4f electrons in the core."], "structure": {"origin_choice": 2, "cell": {"a": 4.224, "c": 9.8}, "sites": [["Sm", "2c", 0.25, 0.25, 0.255], ["Pt", "2a", 0.75, 0.25, 0], ["Pt", "2c", 0.25, 0.25, 0.6219], ["Si", "2b", 0.75, 0.25, 0.5], ["Si", "2c", 0.25, 0.25, 0.868]], "relaxed_in": "r²SCAN", "starting_structure": "a calculated one from the Materials Project"}, "values": {"plasma_frequency_eV": 4.85, "rms_fermi_velocity_1e5_m_per_s": 5.8, "resistivity_times_mean_free_path_1e-16_ohm_m2": 12.8, "lowest_plasma_frequency_eV": 3.36, "highest_plasma_frequency_eV": 5.44, "resistivity_times_mean_free_path_along_best_axis_1e-16_ohm_m2": 10.4, "resistivity_times_mean_free_path_along_worst_axis_1e-16_ohm_m2": 24.3}, "ground_state": {"method": "r²SCAN", "program": "our DFT code", "energy_above_hull_meV_per_atom": 0, "magnetic_order_without_4f_moments": "none"}, "notes_on_the_results": {"notes": ["The plasma frequency is 5.44 eV in the ab plane and 3.36 along c, with a root mean square of 4.85. On their own k-mesh, these sums have 0.47 states per eV and atom at the Fermi level.", "The resistivity times λ is 10.4 × 10⁻¹⁶ Ω m² in the ab plane and 24.3 along c, with a harmonic mean of 12.8."]}, "run_times": {"this_property": ["Our DFT code, r²SCAN single point with band energies (10 atoms, 256 k-points, bands at 56 k-points): 26 s on 4 vCPUs (Intel Xeon).", "Our DFT code, r²SCAN single point with band energies, 4 runs (10 atoms, 256 k-points): from 10 s (bands at 126 k-points) to 21 s (bands at 300 k-points) on 16 vCPUs (AMD EPYC), summing to 63 s.", "BoltzTraP2, band interpolation and Boltzmann transport, 3 runs (10 atoms, 6 bands): from 3 s (56 irreducible k-points) to 5 s (300 irreducible k-points) on 4 vCPUs (AMD EPYC), summing to 12 s.", "Together these used 19 vCPU-minutes."]}}